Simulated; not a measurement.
{"material": "amorphous SiO₂/largely crystalline HfO₂ with an oxide layer of 75% Lu and 25% Ti", "family": "dipole layers between amorphous silica and largely crystalline hafnia", "design": {"dopant": "Lu", "codopant": "Ti", "share": 25}, "added_cations_1e14_per_cm2": {"Lu": 5.44, "Ti": 1.81}, "method": "Learned potentials made this structure. NEP89 quenched the two films, and PET-MAD relaxed them, and then, with every mass set to 25 u, melted the middle of the stack at 5000 K, held it at 3200 K for 4.5 ps, cooled it to 1400 K in 9 ps and then to 100 K, and relaxed it. r²SCAN at 500 eV (PAW, Γ point, dipole correction) then relaxed it for up to 12 steps, towards 0.12 eV/Å. Atoms tagged 0 stayed where the potentials put them, and those tagged 2 moved as one body. The undoped stacks' and crystalline oxides' values were calculated beforehand in the DFT code, with the same PAW files. A threshold shift is the vacuum step of a blank, which is the same stack with a layer of HfO₂, less this stack's.", "check_against_measurements": "This method missed its check: for six elements, differences between mean shifts were 0.32 V off, where 0.25 was allowed and predicting no change gives 0.44. That supports a large change's direction, and not its size. The other quantities are unchecked. No measured shift was compared for Lu. Measured with Ti alone, in other stacks: about +0.25 V for 1 nm of its oxide (Maeng et al., Applied Physics Letters 96, 082905, 2010).", "limits": "There is no silicon channel, gate metal or fixed charge, and the layer was put at the interface by hand. The potentials have no explicit long-range electrostatics. PET-MAD's energies favour large dipoles more than r²SCAN's do, so it probably exaggerates differences between layers. The slab's free faces can set its gap. The melt's height is fixed by an assumed volume for each oxide, which the added thickness mostly repeats.", "note": "This is one small glass. Its step scatters from glass to glass by 0.6 to 1.2 V, depending on the layer, so only the mean of many is a prediction. A state's shares are as the DFT code divides it among the atoms, and another division would give other shares.", "zero_of_the_shifts": "The blank only adds HfO₂ to HfO₂, which should shift nothing, yet its vacuum step lies 0.26 ± 0.05 V from that of the stack with no layer, for an unknown cause. So the zero of these shifts is unsure by about that much, and those from the blank were mostly more negative than the measured ones. This layer's mean shift is negative from the blank and positive from the stack with no layer, so the calculation doesn't show which way it moves a threshold.", "threshold_shift_of_all_cells_V": {"mean": -0.221, "standard_error": 0.071, "cells": 128, "mean_from_the_stack_with_no_layer": 0.044}, "r2SCAN": {"vacuum_step_hafnia_less_silica_eV": -1.187, "slab_gap_eV": 3.988, "highest_filled_state_shares": {"Si": 0.01, "O": 0.87, "Hf": 0.01, "Lu": 0.1, "Ti": 0.01}, "lowest_empty_state_shares": {"Si": 0.0, "O": 0.23, "Hf": 0.04, "Lu": 0.03, "Ti": 0.7}, "threshold_shift_V": -0.955, "largest_force_left_eV_per_angstrom": 0.075, "dopants": {"Lu": {"effective_coordination_number": 5.09, "oxygen_bond_angstrom": 2.21, "share_of_its_oxygens_on_Si": 0.52, "share_of_its_oxygens_on_Hf": 0.43}, "Ti": {"effective_coordination_number": 4.2, "oxygen_bond_angstrom": 1.85, "share_of_its_oxygens_on_Si": 0.22, "share_of_its_oxygens_on_Hf": 0.56}}, "Si_O_Si_bridges": 41, "oxygens_on_one_Si": 14, "O_O_bonds": 0}, "structure_from_the_learned_potentials": {"cell_angstrom": [10.5, 10.5, 29.0], "elements": "Si Si O O O Si O Si Si O O Si O O Si O O O O O O Si O O Si Si Si Si O O O Si O O O O Si O Si O O O O O Si O O O Si O O Si O Si O O Si O O O Si O Si O O O O O Si O Si O Hf O Hf O O O O O O O O O Hf Hf Hf Hf O O O O O O O Hf Hf Hf O O O O O Hf Hf O O O O Hf O Hf O O O Hf O Hf Hf O Hf O O Hf O O O O Hf Hf Hf O Hf O O O O O Hf O Hf O O O O O Lu Lu Ti Lu O O Lu O Ti O O O O Lu O O O Lu O", "tags": "110100111011100001001011010000100110001000000011011111000101111100111011111111111121212121222112112221222221222212122122121212212121112121111222111111111111111111111", "positions_angstrom": [[8.373, 6.499, 12.331], [5.748, 7.564, 9.553], [6.332, 1.3, 5.26], [3.916, 4.22, 11.2], [5.314, 8.679, 8.468], [4.929, 1.329, 6.114], [4.531, 1.794, 11.979], [7.805, 4.016, 10.653], [3.641, 9.539, 13.822], [9.841, 3.925, 6.988], [6.393, 3.229, 10.855], [9.627, 0.352, 12.072], [1.316, 3.518, 11.474], [1.359, 10.039, 5.507], [8.41, 9.022, 7.455], [3.289, 8.158, 5.687], [5.456, 6.79, 6.484], [7.117, 6.917, 13.34], [3.045, 9.826, 7.7], [9.927, 9.384, 7.026], [4.521, 6.645, 10.142], [8.284, 3.799, 7.449], [2.388, 1.448, 10.42], [2.64, 8.62, 14.777], [10.483, 0.13, 6.152], [9.89, 7.626, 17.074], [7.74, 1.018, 6.035], [6.879, 6.454, 7.178], [4.402, 2.863, 6.194], [0.426, 1.409, 7.022], [10.39, 1.228, 10.929], [3.821, 6.833, 6.466], [3.861, 0.31, 5.424], [4.103, 0.351, 14.681], [0.139, 3.281, 13.949], [8.003, 7.577, 6.85], [0.567, 2.962, 7.414], [3.082, 6.84, 7.945], [0.996, 2.285, 10.448], [7.867, 2.301, 7.021], [8.279, 9.181, 9.047], [9.19, 0.723, 5.281], [6.716, 6.516, 8.798], [3.444, 5.372, 5.84], [4.472, 10.071, 8.473], [1.948, 3.514, 6.839], [9.036, 1.374, 13.18], [4.344, 10.415, 10.049], [2.856, 9.693, 6.07], [9.636, 5.945, 13.125], [8.975, 3.426, 11.619], [3.432, 5.812, 9.148], [6.468, 8.323, 10.773], [9.17, 2.992, 13.209], [8.104, 3.951, 9.041], [0.556, 2.949, 9.032], [3.469, 4.04, 6.79], [10.41, 7.209, 15.609], [7.447, 10.14, 6.817], [0.054, 9.735, 12.71], [5.116, 3.302, 11.845], [3.071, 10.165, 12.4], [2.371, 4.735, 11.512], [7.586, 5.508, 11.257], [3.98, 4.497, 8.295], [5.157, 0.792, 7.648], [2.164, 5.587, 10.114], [8.258, 10.23, 11.408], [3.564, 0.702, 11.24], [7.414, 4.981, 6.753], [8.025, 8.86, 10.618], [8.883, 7.708, 11.338], [9.143, 3.801, 17.993], [0.129, 0.745, 15.393], [7.802, 6.731, 19.489], [4.872, 8.537, 13.429], [0.507, 7.072, 18.171], [0.74, 4.051, 18.698], [2.104, 2.854, 16.252], [7.522, 2.315, 18.106], [5.652, 0.129, 19.886], [9.216, 2.671, 20.055], [2.316, 9.55, 23.731], [7.414, 4.662, 17.18], [2.313, 2.866, 22.205], [4.34, 6.477, 19.514], [5.813, 8.115, 22.211], [0.707, 5.952, 19.78], [4.064, 6.712, 21.725], [9.395, 7.926, 20.129], [9.315, 9.546, 23.736], [7.563, 9.234, 21.918], [2.313, 1.49, 23.678], [3.928, 7.929, 18.198], [2.637, 5.392, 19.506], [4.066, 0.201, 23.303], [5.896, 3.755, 18.239], [7.629, 1.023, 19.664], [2.314, 6.74, 23.681], [0.564, 9.234, 21.915], [0.567, 6.713, 21.724], [3.968, 2.994, 18.275], [0.564, 3.984, 21.913], [5.814, 2.867, 22.206], [7.565, 0.2, 23.304], [2.311, 4.299, 23.732], [7.562, 6.714, 21.725], [5.783, 2.626, 20.022], [4.063, 1.463, 21.722], [7.564, 5.45, 23.304], [0.566, 1.462, 21.72], [9.314, 2.866, 22.205], [9.669, 0.186, 19.717], [5.815, 4.295, 23.734], [4.441, 5.445, 17.604], [4.063, 5.45, 23.306], [7.565, 1.462, 21.721], [2.548, 4.319, 17.603], [0.565, 5.45, 23.303], [9.314, 6.737, 23.678], [0.528, 9.162, 19.322], [4.064, 3.984, 21.917], [2.343, 2.529, 20.178], [9.314, 8.116, 22.209], [6.114, 5.386, 19.53], [4.067, 9.236, 21.914], [9.314, 1.486, 23.674], [5.62, 8.373, 16.407], [2.315, 8.116, 22.208], [4.01, 1.421, 19.56], [0.565, 0.201, 23.301], [9.19, 5.292, 19.498], [5.624, 9.291, 18.292], [1.949, 7.907, 20.147], [5.813, 9.544, 23.74], [4.535, 0.441, 17.634], [9.315, 4.297, 23.732], [6.675, 0.386, 15.641], [3.877, 7.086, 16.256], [10.261, 9.228, 17.361], [0.54, 1.808, 19.526], [5.815, 1.484, 23.673], [7.565, 3.984, 21.915], [5.811, 6.735, 23.68], [5.003, 6.147, 14.937], [8.053, 3.573, 14.172], [8.731, 0.272, 16.57], [0.608, 5.436, 14.534], [0.444, 2.497, 15.761], [6.753, 8.725, 14.674], [2.31, 5.76, 16.163], [2.435, 5.59, 12.879], [0.338, 9.242, 14.666], [8.717, 9.21, 15.153], [5.113, 1.144, 15.978], [8.405, 7.259, 17.618], [5.973, 7.911, 19.886], [10.12, 1.965, 17.56], [7.512, 10.013, 18.236], [4.884, 6.346, 12.861], [10.132, 4.221, 16.274], [1.847, 0.205, 19.2], [5.449, 4.18, 13.164], [6.52, 4.485, 15.113], [5.482, 2.948, 16.153]]}, "structure_after_r2SCAN": {"cell_angstrom": [10.5, 10.5, 29.0], "elements": "Si Si O O O Si O Si Si O O Si O O Si O O O O O O Si O O Si Si Si Si O O O Si O O O O Si O Si O O O O O Si O O O Si O O Si O Si O O Si O O O Si O Si O O O O O Si O Si O Hf O Hf O O O O O O O O O Hf Hf Hf Hf O O O O O O O Hf Hf Hf O O O O O Hf Hf O O O O Hf O Hf O O O Hf O Hf Hf O Hf O O Hf O O O O Hf Hf Hf O Hf O O O O O Hf O Hf O O O O O Lu Lu Ti Lu O O Lu O Ti O O O O Lu O O O Lu O", "tags": "110100111011100001001011010000100110001000000011011111000101111100111011111111111121212121222112112221222221222212122122121212212121112121111222111111111111111111111", "positions_angstrom": [[8.311, 6.421, 12.252], [5.724, 7.548, 9.537], [6.332, 1.3, 5.26], [3.851, 4.172, 11.064], [5.314, 8.679, 8.468], [4.929, 1.329, 6.114], [4.434, 1.775, 11.942], [7.715, 3.969, 10.611], [3.604, 9.515, 13.661], [9.841, 3.925, 6.988], [6.313, 3.151, 10.741], [9.562, 0.326, 12.005], [1.284, 3.468, 11.447], [1.359, 10.039, 5.507], [8.41, 9.022, 7.455], [3.289, 8.158, 5.687], [5.456, 6.79, 6.484], [7.093, 6.833, 13.303], [3.045, 9.826, 7.7], [9.927, 9.384, 7.026], [4.494, 6.627, 10.125], [8.284, 3.799, 7.449], [2.327, 1.398, 10.335], [2.642, 8.575, 14.636], [10.483, 0.13, 6.152], [9.788, 7.62, 16.809], [7.74, 1.018, 6.035], [6.879, 6.454, 7.178], [4.402, 2.863, 6.194], [0.426, 1.409, 7.022], [10.304, 1.214, 10.859], [3.821, 6.833, 6.466], [3.861, 0.31, 5.424], [4.035, 0.34, 14.496], [0.091, 3.243, 13.779], [8.003, 7.577, 6.85], [0.567, 2.962, 7.414], [3.082, 6.84, 7.945], [0.948, 2.244, 10.421], [7.867, 2.301, 7.021], [8.279, 9.181, 9.047], [9.19, 0.723, 5.281], [6.716, 6.516, 8.798], [3.444, 5.372, 5.84], [4.472, 10.071, 8.473], [1.948, 3.514, 6.839], [8.968, 1.337, 13.12], [4.344, 10.412, 10.037], [2.856, 9.693, 6.07], [9.586, 5.808, 12.959], [8.891, 3.377, 11.546], [3.402, 5.797, 9.133], [6.428, 8.294, 10.768], [9.098, 2.958, 13.121], [8.104, 3.951, 9.041], [0.556, 2.949, 9.032], [3.469, 4.04, 6.79], [10.318, 7.2, 15.351], [7.447, 10.14, 6.817], [0.029, 9.702, 12.556], [5.043, 3.263, 11.737], [2.948, 10.121, 12.283], [2.319, 4.693, 11.42], [7.451, 5.455, 11.215], [3.98, 4.497, 8.295], [5.157, 0.792, 7.648], [2.098, 5.571, 10.045], [8.175, 10.184, 11.408], [3.493, 0.682, 11.18], [7.414, 4.981, 6.753], [7.986, 8.822, 10.598], [8.828, 7.639, 11.276], [9.063, 3.808, 17.736], [0.159, 0.726, 15.191], [7.693, 6.713, 19.197], [4.832, 8.546, 13.213], [0.403, 7.065, 17.898], [0.654, 4.04, 18.446], [2.08, 2.885, 15.997], [7.44, 2.329, 17.817], [5.561, 0.128, 19.615], [9.127, 2.668, 19.765], [2.221, 9.547, 23.433], [7.344, 4.732, 16.987], [2.219, 2.863, 21.907], [4.234, 6.508, 19.238], [5.719, 8.112, 21.913], [0.599, 5.945, 19.505], [3.97, 6.709, 21.427], [9.298, 7.918, 19.838], [9.221, 9.543, 23.437], [7.469, 9.231, 21.62], [2.219, 1.487, 23.38], [3.828, 7.979, 17.937], [2.539, 5.41, 19.241], [3.972, 0.198, 23.004], [5.812, 3.775, 17.991], [7.542, 1.032, 19.372], [2.22, 6.738, 23.382], [0.47, 9.23, 21.617], [0.472, 6.71, 21.426], [3.895, 3.01, 18.012], [0.469, 3.981, 21.614], [5.72, 2.864, 21.907], [7.471, 0.196, 23.006], [2.217, 4.296, 23.434], [7.468, 6.711, 21.426], [5.709, 2.621, 19.735], [3.968, 1.46, 21.423], [7.47, 5.447, 23.006], [0.472, 1.459, 21.421], [9.22, 2.863, 21.907], [9.577, 0.183, 19.428], [5.721, 4.292, 23.436], [4.352, 5.476, 17.366], [3.969, 5.447, 23.008], [7.471, 1.459, 21.422], [2.481, 4.341, 17.365], [0.47, 5.446, 23.005], [9.22, 6.734, 23.38], [0.432, 9.162, 19.038], [3.97, 3.981, 21.619], [2.259, 2.523, 19.881], [9.22, 8.113, 21.911], [6.001, 5.397, 19.294], [3.973, 9.233, 21.616], [9.22, 1.483, 23.376], [5.558, 8.375, 16.155], [2.221, 8.114, 21.91], [3.922, 1.423, 19.264], [0.471, 0.198, 23.003], [9.096, 5.291, 19.23], [5.546, 9.311, 18.018], [1.859, 7.914, 19.855], [5.719, 9.541, 23.441], [4.486, 0.484, 17.359], [9.22, 4.294, 23.434], [6.61, 0.421, 15.37], [3.774, 7.13, 16.014], [10.171, 9.223, 17.074], [0.456, 1.801, 19.239], [5.721, 1.481, 23.374], [7.47, 3.981, 21.617], [5.717, 6.732, 23.382], [4.874, 6.153, 14.723], [7.99, 3.516, 14.1], [8.658, 0.314, 16.297], [0.583, 5.396, 14.374], [0.423, 2.478, 15.559], [6.712, 8.753, 14.447], [2.214, 5.79, 15.954], [2.419, 5.572, 12.765], [0.329, 9.229, 14.51], [8.677, 9.259, 14.88], [5.071, 1.21, 15.727], [8.3, 7.275, 17.337], [5.892, 7.922, 19.594], [10.037, 1.962, 17.294], [7.429, 10.038, 17.942], [4.808, 6.323, 12.667], [10.084, 4.228, 16.05], [1.748, 0.204, 18.886], [5.4, 4.175, 13.015], [6.486, 4.604, 14.924], [5.43, 3.02, 15.911]]}, "run_times": ["melt and quench of 2 cells with the learned potential PET-MAD, 64 runs (165 atoms): 2,186 to 5,502 s each on 4 vCPUs (AMD EPYC, Intel Xeon).", "r²SCAN relaxation, 128 runs (165 atoms): 105 to 862 s each on 16 vCPUs (AMD EPYC, Intel Xeon).", "HSE06 single point, 4 runs (165 atoms): 472 to 562 s each on 16 vCPUs (AMD EPYC)."]}